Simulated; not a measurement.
{"formula": "C18H28MnN6O2S2", "space_group": "P-1", "property": "relaxed structure and formation energy", "method": {"name": "r²SCAN+rVV10", "program": "dft", "known_error": "On molecular and organic crystals with hydrogen in our tests, none with a Hubbard U, it put 14 formation energies 0.1 eV per atom below their measured enthalpies, and made volumes 5% too small, on average. Its competing phases and elements may have used any of our builds. Put on one zero, their energies agreed within 0.13 meV per atom in nine of ten, but about one magnetic run in fifty ended in another state."}, "notes": ["The hull is built from a list of measured and predicted phases of these elements, in the same method. Most of those were relaxed by a learned potential and then loosely by DFT, which in a few left the potential's cell as it was.", "In our tests the cohesive energies of 22 transition metals missed by 0.4 eV per atom on average, and a compound carries its elements' errors in proportion.", "The formation energy leaves out zero-point energy, which matters with so much hydrogen.", "The cohesive energy is relative to free atoms, and not to free molecules.", "An organic compound can lie far above the hull and still keep, since its bonds change only over high barriers.", "The groups are judged by their atoms' distances, and leave out bonds to metals.", "A label such as N1 counts that element's sites, in the structure's order.", "Our list of phases has no other structure of this formula, so none was compared.", "Without a U, the gap in r²SCAN+rVV10 of a compound with moments on an open d shell can be several times too narrow.", "r²SCAN+rVV10 can choose the wrong magnetic order, or give one to a crystal that really has none."], "caution": "Some of these results are doubtful; see the notes after them.", "structure": {"cell": {"a": 6.968, "b": 8.24, "c": 10.097, "alpha": 75.68, "beta": 84.12, "gamma": 77.88}, "sites": [["N", "2i", 0.0862, 0.2135, 0.8402], ["N", "2i", 0.1334, 0.0751, 0.1519], ["N", "2i", 0.2279, 0.63, 0.5422], ["H", "2i", -0.0031, 0.3803, 0.9659], ["H", "2i", 0.0059, 0.8437, 0.5587], ["H", "2i", 0.0694, 0.6335, 0.7984], ["H", "2i", 0.1812, 0.0724, 0.695], ["H", "2i", 0.18, 0.5748, 0.3555], ["H", "2i", 0.2391, 0.8881, 0.4859], ["H", "2i", 0.274, 0.3048, 0.5164], ["H", "2i", 0.2063, 0.8065, 0.6637], ["H", "2i", 0.3238, 0.7323, 0.3439], ["H", "2i", 0.3516, 0.6343, 0.1313], ["H", "2i", 0.3584, 0.8507, 0.8697], ["H", "2i", 0.4256, 0.5137, 0.4048], ["H", "2i", 0.4797, 0.807, 0.1044], ["H", "2i", 0.4528, 0.3487, 0.9957], ["Mn", "1a", 0, 0, 0], ["C", "2i", 0.0593, 0.3701, 0.8647], ["C", "2i", 0.1018, 0.5117, 0.7705], ["C", "2i", 0.1628, 0.1981, 0.7153], ["C", "2i", 0.1655, 0.8013, 0.5637], ["C", "2i", 0.183, 0.4953, 0.639], ["C", "2i", 0.2147, 0.33, 0.6143], ["C", "2i", 0.2507, 0.1067, 0.2128], ["C", "2i", 0.2924, 0.611, 0.4044], ["C", "2i", 0.4243, 0.7233, 0.0548], ["O", "2i", 0.2836, 0.8198, 0.9568], ["S", "2i", 0.4088, 0.15, 0.3004]], "relaxed_in": "r²SCAN+rVV10", "before_relaxation": {"source": "a measured one from the Crystallography Open Database", "space_group": "P-1", "cell": {"a": 7.077, "b": 8.159, "c": 10.649, "alpha": 76.38, "beta": 81.67, "gamma": 79.81}, "sites": [["N", "2i", 0.0945, 0.209, 0.8395], ["N", "2i", 0.1294, 0.0926, 0.14], ["N", "2i", 0.2263, 0.6192, 0.5365], ["H", "2i", 0.0369, 0.3866, 0.9427], ["H", "2i", 0.0479, 0.8196, 0.5844], ["H", "2i", 0.1057, 0.6157, 0.7825], ["H", "2i", 0.1727, 0.0783, 0.7011], ["H", "2i", 0.1972, 0.5482, 0.3733], ["H", "2i", 0.221, 0.8713, 0.4757], ["H", "2i", 0.2554, 0.2942, 0.5334], ["H", "2i", 0.2612, 0.8015, 0.6244], ["H", "2i", 0.314, 0.7059, 0.3486], ["H", "2i", 0.3341, 0.6614, 0.1257], ["H", "2i", 0.3538, 0.8556, 0.8921], ["H", "2i", 0.4158, 0.5171, 0.4066], ["H", "2i", 0.4552, 0.8172, 0.0926], ["H", "2i", 0.4864, 0.3337, 0.9847], ["Mn", "1a", 0, 0, 0], ["C", "2i", 0.0795, 0.3682, 0.8576], ["C", "2i", 0.121, 0.5063, 0.7624], ["C", "2i", 0.1594, 0.1895, 0.7177], ["C", "2i", 0.1858, 0.7919, 0.5569], ["C", "2i", 0.1867, 0.4861, 0.6345], ["C", "2i", 0.2077, 0.3182, 0.6162], ["C", "2i", 0.2395, 0.1199, 0.2004], ["C", "2i", 0.2938, 0.5957, 0.4056], ["C", "2i", 0.4055, 0.7357, 0.0561], ["O", "2i", 0.2795, 0.8263, 0.961], ["S", "2i", 0.393, 0.1595, 0.2863]]}}, "values": {"formation_energy_eV_per_atom": -0.17, "energy_above_hull_meV_per_atom": 181, "cohesive_energy_eV_per_atom": 4.53, "band_gap_eV": 2.29, "gap_is_direct": false, "least_direct_gap_eV": 2.56, "density_g_per_cm3": 1.45, "volume_Å3_per_atom": 9.62, "magnetic_order": "ferromagnetic", "kind_of_order_is_decided_in_this_method": false, "net_moment_μB_per_formula_unit": 5.0, "covalent_groups_of_non_metals_per_formula_unit": {"C7H10N2": 2, "CNS": 2, "CH4O": 2}, "dimensions_of_bonding": 0, "is_polar": false, "nearest_neighbours_Å": {"H–O": 0.98, "H–C": 1.08, "N–C": 1.18, "C–S": 1.63, "N–Mn": 2.15}, "neighbours": {"N1": "2 C at 1.34 Å (116° apart) and 1 Mn at 2.21 Å", "N2": "1 C at 1.18 Å and 1 Mn at 2.15 Å (C–N–Mn 162°)", "N3": "3 C (1 at 1.35 and 2 at 1.45 Å)", "H1, H2, H3, H4, H5, H6, H7, H8, H9, H10, H12, H13 and H14": "1 C at 1.08 to 1.10 Å", "H11": "1 O at 0.98 Å, facing 1 S at 2.24 Å (O–H···S 163°)", "Mn": "4 N (2 at 2.15 and 2 at 2.21 Å) and 2 O at 2.28 Å [MnN₄O₂ octahedron]", "C1 and C3": "1 H at 1.08 to 1.09 Å, 1 N at 1.34 Å and 1 C at 1.38 Å (N–C–C 124°)", "C2 and C6": "1 H at 1.08 Å and 2 C at 1.38 to 1.42 Å (C–C–C 119°)", "C4 and C8": "3 H at 1.09 to 1.10 Å and 1 N at 1.45 Å", "C5": "1 N at 1.35 Å and 2 C at 1.41 and 1.42 Å", "C7": "1 N at 1.18 Å and 1 S at 1.63 Å (N–C–S 179°)", "C9": "3 H at 1.09 Å and 1 O at 1.43 Å", "O": "1 H at 0.98 Å, 1 C at 1.43 Å and 1 Mn at 2.28 Å (C–O–Mn 126°)", "S": "1 C at 1.63 Å"}, "lowest_mixture_of_other_formulas": [{"formula": "C", "share_of_atoms": 0.298}, {"formula": "NH3·H2O", "space_group": "Pbca", "share_of_atoms": 0.246, "formation_energy_eV_per_atom": -0.675}, {"formula": "(NH4)2S", "space_group": "Fm-3m", "share_of_atoms": 0.193, "formation_energy_eV_per_atom": -0.377, "structure_is_from": "OQMD"}, {"formula": "NH3", "space_group": "P2_13", "share_of_atoms": 0.14, "formation_energy_eV_per_atom": -0.365, "structure_is_from": "the Materials Project"}, {"formula": "CH4", "space_group": "I-43m", "share_of_atoms": 0.088, "formation_energy_eV_per_atom": -0.258, "structure_is_from": "the Materials Project"}, {"formula": "MnS", "space_group": "F-43m", "share_of_atoms": 0.035, "formation_energy_eV_per_atom": -1.103, "structure_is_from": "the Materials Project"}], "energy_above_that_mixture_meV_per_atom": 181}, "measured": ["Measured at 180 K: a = 7.077 Å, b = 8.159 Å, c = 10.649 Å, α = 76.38°, β = 81.67° and γ = 79.81° (Suckert et al., Acta Crystallographica E, 2015; COD 2240573). The relaxed volume is 6.2% smaller. In the measured cell, the relaxed fractional coordinates put every atom but H within 0.20 Å of its measured place, and every H within 0.54 Å. A measured place of H is often rough, above all where it was found with X-rays, which hardly see H and put it too near the atom that it is bonded to."], "notes_on_the_results": {"notes": ["DFT reaches this structure both by itself and after a learned potential has taken the relaxation's first steps. No distortion of lower symmetry was looked for, except any that an order of spins or orbitals brings, so the crystal may be unstable against one.", "Another state ties with parallel spins, which are shown by convention.", "The lowest orders that were compared lie within 1 meV per magnetic atom of each other, so in this method the crystal would order only below about 10 K, if at all, unless other pairs of spins couple more strongly.", "Its volume ends 6% smaller than in the measured structure from which it began. The calculation leaves out thermal and zero-point expansion.", "The strongest bonds, judged by their lengths, form separate MnC₁₈O₂N₆H₂₈S₂ groups, and the shortest contact between those is H–H at 2.22 Å. Between atoms other than H it is O–S at 3.19 Å.", "The formation energy is relative to N₂ molecules, H₂ molecules, antiferromagnetic δ-Mn (lower in r²SCAN+rVV10 than its usual form), graphite, O₂ molecules and orthorhombic S₈.", "The MnS in the mixture lies 13 meV per atom below its usual form, which is in space group Fm-3m (COD 9008675).", "The magnetic order is undecided, since the lowest states are too close to rank with confidence.", "The band gap runs from the top of the valence bands at the zone-boundary point k = (0, 0.5, 0.5) in the majority spin to the bottom of the conduction bands at the zone-boundary point k = (0.5, 0.5, 0.5) in the other. The least direct gap within one spin lies at a point near k = (0.5, 0.07, 0.32). Here k is in the reciprocal axes of the conventional cell."]}, "run_times": {"relaxation_and_ground_state": ["The learned potential PET-OMat, first guess at the structure, which DFT may not use (57 atoms): 47 s on 4 vCPUs (AMD EPYC).", "r²SCAN+rVV10 single point, 18 runs (spin-polarised): from 8 s (57 atoms, 12 k-points, light settings) to 1.9 min (57 atoms, 90 k-points) on 16 vCPUs, summing to 5.5 min.", "r²SCAN+rVV10 relaxation, 9 runs (spin-polarised): from 11 s (57 atoms, 18 k-points, 2 steps) to 94 s (57 atoms, 12 k-points, 16 steps) on 16 vCPUs, summing to 6.3 min.", "r²SCAN+rVV10 single point with band energies, 2 runs (57 atoms, 90 k-points, spin-polarised): 41 s (bands at 60 k-points) and 62 s (bands at 95 k-points) on 16 vCPUs (AMD EPYC).", "Together these used 3.7 vCPU-hours."]}}